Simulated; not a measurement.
{"material": "A free film of tetragonal (P4₂/nmc) HfO2 with (101) faces, 4 layers of cations thick, at its crystal's own lattice, bare", "series": ["A free film of tetragonal (P4₂/nmc) HfO2 with (101) faces, at its crystal's own lattice, bare. What changes is the thickness.", "A free film of HfO2 with faces that come from the fluorite cube's {111}, 4 layers of cations thick, at its crystal's own lattice, bare. What changes is the phase and its face.", "A free film of a compound in the phase tetragonal (P4₂/nmc) with (101) faces, 4 layers of cations thick, at its crystal's own lattice, bare. What changes is the compound."], "method": "Plane-wave PAW DFT in VASP 6.6.1, with static nuclei and a 600 eV cutoff, on a neutral periodic film of Hf16O32 with 14 Å of vacuum and a dipole correction. It was cut from the crystal's r²SCAN+rVV10 structure (indexed on a cell of 3.565, 3.565 and 5.157 Å at 90.0°, 90.0° and 90.0°), with a face of 7.131 × 7.212 Å at 60.4°. Energies are on a 1×2 k-mesh that is shifted off Γ. Levels are on a 2×2 one with Γ, which can miss a band's edge, and so are HSE06's energies, as differences from r²SCAN+rVV10's. One-shot HSE06 is HSE06's energy and levels on r²SCAN+rVV10's orbitals, without self-consistency. There is no vibrational energy, substrate or electrode. The learned potential PET-MAD, with an electrostatic term of ours, relaxed 252 arrangements of a face on 1 cut between the layers of cations, with the inside held, and then 14 whole films. It also relaxed 3 starts made from the forms that like films take at another thickness or strain, in a smaller cell or in a like compound. With steps from PET-MAD, r²SCAN+rVV10 relaxed 2 structures, and this is the lowest that keeps the phase. The others ended +0.00 eV from it. No larger cell was searched, and no other phase unless this film or a like one fell into it. Every atom was free, with no symmetry. The other functionals' values are single points on that structure and on its crystal's. By our own marks, a film keeps its phase if at most a twentieth of its middle layers' bonds break, as few are new, and as vectors they lie within 0.3 Å of the crystal's on average, and keep 40% of the differences between their lengths. A bond that moves by over 1.2 Å counts as broken.", "known_errors": ["r²SCAN+rVV10's bare surface energies, as means over Wulff shapes, against 17 measured on oxides, nearly all by calorimetry on powders: 28% off on average (our mark is 25%), and 7 are too large in size; the changes between them are 79% off (mark 50%), and 37 of 49 go the right way. This missed our marks. The measurements disagree too: monoclinic ZrO2 has 3.45 J/m² by its heat of solution (Radha et al., 2009), and 1.93 by that of adsorbing water (Drazin and Castro, 2015).", "r²SCAN+rVV10's shifts of the outer atoms, against 18 from diffraction on TiO2, Al2O3, MgO and ZnO: 64% off on average (our mark is 40%), and 12 are too large in size; 16 of 18 have the right sign. This missed our marks.", "The crystals' ionisation energies in HSE06, one-shot or self-consistent, against 9 from photoemission on oxides and GaN: 7% off on average (our mark is 10%), and 3 are too large in size; the changes between them are 71% off (mark 50%), and 24 of 27 go the right way. This missed our marks.", "A search with twice the effort, from another seed, found a lower form, by over 0.02 J/m², in 0 of 40 bare films that keep their phase. The largest gain was 0.00 J/m², or 0% of their mean surface energy.", "The records give the forms so found, but a film with no such start may have missed as much.", "In PBEsol, Quantum ESPRESSO's energies for each area differ from VASP's by 1.1% on average, in 82 of our bare films.", "On average over the 348 of our bare HfO2 films that had both, one-shot HSE06 differs from self-consistent HSE06 by 0.3% in the energy for each area, +0.05 eV (+0.6%) in the ionisation energy and +0.13 eV (+2.5%) in the gap.", "Another code, our DFT code, with its own PAW files, puts the polar, antipolar and tetragonal crystals' r²SCAN+rVV10 energies over the monoclinic's within 2.1 meV per cation of VASP's, and within 3.5%."], "thickness_at_the_crystal's_density_nm": 1.17, "r²SCAN+rVV10_phase": "Of the 96 bonds that its middle has as cut, it has broken 0, and it has made 0 new. As vectors they lie 0.07 Å from the crystal's, and have 82% of the differences between their lengths. The coordination there is 7.1. So it keeps its phase.", "energies": {"about": "The film's energy over that of its crystal, for the area of its two faces, so it's their mean.", "surface_energy_J_per_m2": {"r²SCAN+rVV10": 1.552, "r²SCAN": 1.313, "PBEsol": 1.239, "LDA": 1.473, "one-shot HSE06": 1.2, "HSE06": 1.198, "spread_as_percent_of_the_main_value": 23}, "the_compound's_usual_phase": "monoclinic (P2₁/c)", "the_film's_energy_over_that_phase's_crystal_meV_per_cation": {"r²SCAN+rVV10": 669.2, "r²SCAN": 605.3, "PBEsol": 566.8, "LDA": 628.5, "one-shot HSE06": 574.1, "HSE06": 572.5}, "its_own_crystal's_part_of_that_meV_per_cation": {"r²SCAN+rVV10": 127.8, "r²SCAN": 147.5, "PBEsol": 134.8, "LDA": 114.6, "one-shot HSE06": 155.5, "HSE06": 154.7}}, "r²SCAN+rVV10_stress": {"about": "The film's stress beyond its crystal's, as the mean of its two faces. It's positive where a face would shrink, and x is along the cell's first axis.", "surface_stress_N_per_m": {"xx": 6.1, "yy": 5.34, "xy": -0.02}}, "levels_eV": {"the_top's_vacuum_over_the_bottom's": {"r²SCAN+rVV10": 0.0, "r²SCAN": 0.0, "PBEsol": 0.0, "LDA": 0.0, "HSE06": 0.0}, "about_the_edges": "Against the vacuum beside each face. The film's own edges are its last filled and first empty levels, wherever in the film they lie. The crystal's edges are those of the bulk, placed by the mean potential at the middle layers' cations, so they leave out surface states and confinement.", "the_film's_own_edges": {"r²SCAN+rVV10": {"top": {"ionisation_energy": 7.16, "electron_affinity": 2.38}, "bottom": {"ionisation_energy": 7.17, "electron_affinity": 2.38}, "gap": 4.79}, "one-shot HSE06": {"top": {"ionisation_energy": 7.91, "electron_affinity": 1.88}, "bottom": {"ionisation_energy": 7.91, "electron_affinity": 1.89}, "gap": 6.03}, "HSE06": {"top": {"ionisation_energy": 7.85, "electron_affinity": 1.94}, "bottom": {"ionisation_energy": 7.85, "electron_affinity": 1.94}, "gap": 5.9}}, "the_crystal's_edges": {"r²SCAN+rVV10": {"top": {"ionisation_energy": 7.69, "electron_affinity": 2.51}, "bottom": {"ionisation_energy": 7.69, "electron_affinity": 2.51}, "gap": 5.18}, "one-shot HSE06": {"top": {"ionisation_energy": 8.39, "electron_affinity": 2.05}, "bottom": {"ionisation_energy": 8.39, "electron_affinity": 2.05}, "gap": 6.35}, "HSE06": {"top": {"ionisation_energy": 8.35, "electron_affinity": 2.11}, "bottom": {"ionisation_energy": 8.36, "electron_affinity": 2.11}, "gap": 6.25}}}, "r²SCAN+rVV10_structure": {"about": "Coordinations are Hoppe's effective ones, with their weighted bond lengths. An anion's charge is Bader's, with its hydrogens'. A face's anions are those down to 1.2 Å under its outer layer of cations.", "space_group_within_0.05_A": "P2_1/m", "its_cut_leaves_two_like_faces": true, "the_crystal": {"coordination": 6.8, "bond_A": 2.143, "bader_charge_e": 2.68, "anions": ["8 O on 4 cations at 2.21 Å, -1.34 e"]}, "layers_of_cations_from_the_top": {"coordination": [6.2, 7.1, 7.1, 6.2], "bond_A": [2.155, 2.152, 2.152, 2.155], "bader_charge_e": [2.67, 2.68, 2.68, 2.67]}, "spacings_between_them_A": [2.874, 2.923, 2.874], "their_changes_from_the_crystal's_percent": [-2.0, -0.3, -2.0], "each_face's_anions_and_any_foreign_ones_inside": {"top": ["4 O on 3 cations at 2.22 Å, -1.34 e", "4 O on 4 cations at 2.19 Å, -1.33 e"], "bottom": ["4 O on 3 cations at 2.22 Å, -1.34 e", "4 O on 4 cations at 2.19 Å, -1.33 e"]}, "cell_A": [[7.131, 0.0, 0.0], [3.565, 6.269, 0.0], [0.0, 0.0, 24.4]], "fractional_positions": {"O": "0.2854 0.9312 0.7131; 0.7854 0.9312 0.7131; 0.3084 0.3853 0.7058; 0.8084 0.3853 0.7058; 0.9493 0.6036 0.6519; 0.4493 0.6037 0.6519; 0.9767 0.0487 0.6428; 0.4767 0.0487 0.6428; 0.6182 0.2657 0.5950; 0.1182 0.2657 0.5950; 0.6454 0.7114 0.5857; 0.1454 0.7114 0.5857; 0.2853 0.9316 0.5351; 0.7853 0.9316 0.5351; 0.3126 0.3770 0.5249; 0.8125 0.3770 0.5249; 0.9533 0.5954 0.4752; 0.4532 0.5954 0.4752; 0.9808 0.0408 0.4650; 0.4808 0.0408 0.4650; 0.6207 0.2611 0.4144; 0.1207 0.2611 0.4144; 0.6476 0.7067 0.4051; 0.1476 0.7067 0.4051; 0.2889 0.9238 0.3573; 0.7889 0.9238 0.3573; 0.3170 0.3686 0.3481; 0.8170 0.3686 0.3481; 0.9576 0.5871 0.2942; 0.4576 0.5871 0.2942; 0.9801 0.0410 0.2869; 0.4801 0.0410 0.2869", "Hf": "0.6339 0.2343 0.6798; 0.1339 0.2342 0.6798; 0.1270 0.7483 0.6756; 0.6270 0.7484 0.6756; 0.9674 0.5674 0.5612; 0.4674 0.5674 0.5612; 0.4634 0.0753 0.5586; 0.9634 0.0753 0.5586; 0.3027 0.8970 0.4415; 0.8027 0.8970 0.4415; 0.2988 0.4049 0.4388; 0.7988 0.4049 0.4388; 0.6395 0.2240 0.3244; 0.1395 0.2240 0.3244; 0.6320 0.7381 0.3202; 0.1320 0.7381 0.3202"}}, "run_times": ["a crystal's r²SCAN+rVV10 relaxation in VASP, with steps from PET-MAD (12 atoms): 264 s on 8 vCPUs (AMD EPYC).", "a search of the faces with the learned potential PET-MAD, 2 runs (48 atoms): 226 to 367 s each on 16 vCPUs (AMD EPYC, Intel Xeon).", "a film's r²SCAN+rVV10 relaxation in VASP, with steps from PET-MAD, 2 runs (48 atoms): 1,612 to 1,932 s each on 16 vCPUs (Intel Xeon).", "relaxations with the learned potential PET-MAD (48 atoms): 57 s on 8 vCPUs (AMD EPYC).", "a film's single points in VASP, in r²SCAN+rVV10, r²SCAN, PBEsol and the LDA, with Bader's charges by critic2 (48 atoms): 788 s on 16 vCPUs (AMD EPYC).", "a film's one-shot HSE06 single point in VASP, after one in r²SCAN+rVV10 (48 atoms): 568 s on 16 vCPUs (AMD EPYC).", "a film's HSE06 single point in VASP, after one in r²SCAN+rVV10 (48 atoms): 6,398 s on 32 vCPUs (AMD EPYC).", "a crystal's single points in VASP, in r²SCAN+rVV10, r²SCAN, PBEsol and the LDA, with Bader's charges by critic2, 2 runs (12 atoms): 244 to 288 s each on 8 vCPUs (AMD EPYC).", "a crystal's one-shot HSE06 single point in VASP, after one in r²SCAN+rVV10, 3 runs (12 atoms): 135 to 234 s each on 8 vCPUs (AMD EPYC).", "a crystal's HSE06 single point in VASP, after one in r²SCAN+rVV10, 3 runs (12 atoms): 583 to 1,363 s each on 32 vCPUs (AMD EPYC).", "a crystal's r²SCAN+rVV10 relaxation in VASP, with steps from PET-MAD (12 atoms): 473 s on 16 vCPUs (AMD EPYC).", "a crystal's single points in VASP, in r²SCAN+rVV10, r²SCAN, PBEsol and the LDA, with Bader's charges by critic2 (12 atoms): 176 s on 16 vCPUs (AMD EPYC)."]}